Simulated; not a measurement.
{"formula": "SiB6", "space_group": "Pm-3m", "property": "the elastic constants, and the bulk, shear and Young's moduli", "method": {"name": "small strains, starting from the crystal as relaxed in PBEsol", "program": "our DFT code", "run_in": "PBEsol", "as_run": ["Our DFT code strained the relaxed crystal, in PBEsol."], "by_quantity": ["elastic constant C₁₁, elastic constant C₁₂, elastic constant C₁₃, elastic constant C₃₃, elastic constant C₄₄, elastic constant C₆₆: PBEsol; from a calculation that gave no moduli"], "in_general": "The cell is strained slightly along each independent direction, its atoms are relaxed, and the elastic constants are read from the stresses, in the ground state's own method and magnetic order. The moduli are Hill's means for a dense polycrystal at 0 K. They say how a perfect crystal gives at first, and nothing of when it yields or breaks. Our DFT code, VASP or ABINIT gives the forces and stresses, and our own scripts fit the constants to them. Outside our DFT code they also relax the atoms, and they correct VASP's stress for its cutoff."}, "notes": ["Our DFT code strained the relaxed crystal, in PBEsol."], "caution": "Some of these results are doubtful; see the notes after them.", "values": {"bulk_modulus_in_GPa": null, "shear_modulus_in_GPa": null, "Young's_modulus_in_GPa": null}, "structure": {"cell": {"a": 4.112}, "sites": [["Si", "1a", 0, 0, 0], ["B", "6f", 0.2001, 0.5, 0.5]], "relaxed_in": "PBEsol", "starting_structure": "a calculated one from the Materials Project"}, "notes_on_the_results": {"notes": ["Elastic constants in GPa (atoms relaxed under strains of about 2%): C₁₁ = 418, C₁₂ = 24.8, C₄₄ = −12.2.", "The crystal is mechanically unstable, and has no moduli: the strain ε₆ lowers its energy."], "on_the_method": {"caveats": ["The crystal is mechanically unstable, and has no moduli: the strain ε₆ lowers its energy.", "This cubic structure comes from an early report, and calculations find it mechanically unstable. Real SiB₆ is a far larger, disordered orthorhombic crystal."]}}, "run_times": {"this_calculation": ["Our DFT code, PBEsol relaxation in a fixed cell for the elastic constants, 2 runs (7 atoms, 17×17×17 k-mesh, 5 steps): 9 s each on 16 vCPUs (AMD EPYC)."]}}